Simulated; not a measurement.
{"formula": "Pd3AuSn", "space_group": "Cmcm", "property": "optical response and colour of a metal", "method": {"name": "r²SCAN", "program": "dft", "known_error": "In our tests on 21 metals, its reflectance near 633 nm missed the measured one by 4 percentage points in the median, but by 19 to 28 in copper, TiN and AuAl₂, and in an earlier test by 38 in VN."}, "notes": ["The spectrum is that of independent particles, without local fields or spin–orbit coupling. The free electrons' damping isn't calculated, but taken as 0.1 eV. The transitions between bands are smeared by 0.1 eV, and their lifetimes, which would smooth peaks and dips, are left out.", "A reflectance is a flat surface's at normal incidence, and the colour is that of its mirror reflection in daylight. They and ε are means over polarisations. The film is free-standing and has that mean ε, and the sunlight is AM1.5G. The sphere is far smaller than the wavelength, and a value for a range is a mean over photon energy.", "r²SCAN puts the filled d bands of Au too high, so any transitions from them begin too low, in a true metal by some tenths of an eV.", "The lowest plasmon is taken as the first energy at which ε₁ rises through zero with an ε₂ under 2, or under 5 if that zero is sharp."], "structure": {"cell": {"a": 4.569, "b": 12.863, "c": 5.733}, "sites": [["Pd", "4c", 0, 0.0018, 0.25], ["Pd", "8f", 0, 0.188, 0.5023], ["Au", "4c", 0, 0.382, 0.25], ["Sn", "4c", 0, 0.6218, 0.25]], "relaxed_in": "r²SCAN", "starting_structure": "a calculated one from the Alexandria database"}, "values": {"unscreened_plasma_energy_of_free_electrons_eV": 5.06, "least_unscreened_plasma_energy_over_polarisations_eV": 4.44, "polarisation_of_plasmon_and_onset": "along a", "lowest_plasmon_eV": null, "interband_onset_eV": null, "reflectance_percent": {"450 nm": 50, "550 nm": 56, "633 nm": 61, "650 nm": 62}, "permittivity_at_633_nm": {"ε1": -7.8, "ε2": 15}, "interband_ε2": {"0.5 eV": 77, "0.75 eV": 40, "1 eV": 31, "1.25 eV": 25, "1.5 eV": 20, "2 eV": 14, "3 eV": 11, "5 eV": 6.1}, "plasmonic_quality_−ε1/ε2_at_633_nm": 0.52, "colour_CIELAB": {"L*": 80, "a*": 1, "b*": 6, "C*": 6}, "sunlight_absorbed_by_an_opaque_piece_percent": 35, "daylight_through_a_10_nm_film_percent": 31, "width_of_hyperbolic_range_eV": 0.0, "absorption_of_a_small_sphere_in_water_um2_per_um3": {"400 to 700 nm": 21, "700 to 1350 nm": 5.1}, "mean_interband_ε2_from_800_to_2500_nm": 34}, "ground_state": {"method": "r²SCAN", "program": "dft", "energy_above_hull_meV_per_atom": 92, "magnetic_order": "none"}, "notes_on_the_results": {"notes": ["The free electrons' plasma energy is 5.06 eV (6.0 along a, 4.4 along b and 4.6 along c). The plasmon is given for light polarised along a, where the crystal conducts best. That polarisation's ε₁ first rises through zero at 7.57 eV, but with an ε₂ of 3.5 that is too damped to count as a plasmon. With such a loss a zero counts only if its width is under a fifth of its energy, and this one's width is more than that energy. That polarisation has no plasmon up to 24 eV.", "For light polarised along a, the ε₂ of the transitions between bands is already over 1 at 0.3 eV, the lowest energy that is looked at, so no onset is given.", "At 633 nm, by axis, ε is −12 + 19i along a, −5.8 + 14i along b and −5.1 + 13i along c. Depending on the polarisation, it reflects 68% along a, 58% along b and 56% along c, a contrast of 12 points.", "The absorption of a small sphere of it in water has no strong, clear peak between 0.5 and 5 eV, but rises to 77 μm² per μm³ by 5 eV. The sphere's plasmon needs ε₁ near −3.5 and a small ε₂.", "From 7.52 eV to 8 eV, the highest that is looked at, ε₁ is negative for one polarisation and positive for another, and that is the widest of several such stretches. But to count as hyperbolic it has to be larger in size than ε₂ in both, and no such range is 0.05 eV wide. Within that stretch it comes nearest at 7.70 eV, where ε is 0.09 + 3.5i along a, −0.09 + 3.7i along b and 0.07 + 3.4i along c."]}, "run_times": {"this_property": ["r²SCAN single point with independent-particle optics (10 atoms, 420 k-points, 210-point k-mesh for the optics, 171 bands, k·p interpolation between the k-points): 87 s on 4 vCPUs (AMD EPYC)."]}}